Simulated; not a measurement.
{"formula": "La6PuO12", "space_group": "R-3", "property": "effective masses", "method": {"name": "r²SCAN without spin–orbit coupling or phonons, as the bare bands' conductivity masses, averaged over each edge's carriers at 300 K", "program": "The DFT code and BoltzTraP2 26.3.1"}, "notes": ["A carrier's mass is the harmonic mean over directions.", "The distance to the next band is the least at one k-point, among the states within 0.1 eV of the edge.", "The masses are averaged over magnetic domains.", "A density-of-states mass is that of one band with both spins which would hold as many carriers.", "The moments are held in their order, which a real crystal may have lost at 300 K. Another order, even of nearly the same energy, can halve or double a heavy mass.", "Values are capped at 50 mₑ. A heavier mass is only rough, and the interpolation's noise can make it far too light.", "In reality an actinide's 5f bands are much changed by spin–orbit coupling and by correlation, which are left out, so the figures for any edge that is made of them are only a rough guide.", "Coordinates of k are in the reciprocal axes of the conventional cell.", "The remaining notes are on the crystal's structure and ground state.", "A partly filled 5f shell has several states in r²SCAN, and a calculation can end in one that is up to 0.1 eV per atom above the lowest, with another gap and another ranking of the magnetic orders.", "r²SCAN puts the filled 5f levels of plutonium too high and the empty ones too low, so the real gap may be much wider than r²SCAN's, as it was by 1.5 to 2 eV in our tests of three dioxides.", "r²SCAN can choose the wrong magnetic order, or give one to a crystal that really has none."], "caution": "Some of these results are doubtful; see the notes after them.", "structure": {"cell": {"a": 10.445, "c": 10.001}, "sites": [["La", "18f", 0.0445, 0.2538, 0.6466], ["Pu", "3a", 0, 0, 0], ["O", "18f", 0.0356, 0.2262, 0.4033], ["O", "18f", 0.0417, 0.1885, 0.8935]], "relaxed_in": "r²SCAN", "starting_structure": "a calculated one from the Alexandria database"}, "values": {"electron_mass_mₑ": "over 50", "electron_masses_by_direction_mₑ": {"in the ab plane": "over 50", "along c": "over 50"}, "electron_density_of_states_mass_mₑ": 16, "effective_density_of_conduction_states_at_300_K_per_cm3": 1.7e+21, "conduction_bottom_at": "zone-boundary point k = (0.5, 0.5, 0)", "distance_to_the_next_conduction_band_of_its_spin_eV": 0.01, "distance_to_the_conduction_bottom_of_the_other_spin_eV": 0.6, "hole_mass_mₑ": 30, "hole_masses_by_direction_mₑ": {"in the ab plane": 36, "along c": 23}, "hole_density_of_states_mass_mₑ": 9.4, "effective_density_of_valence_states_at_300_K_per_cm3": 7.2e+20, "valence_top_at": "zone-boundary point k = (0.5, 0, 0.5)", "distance_to_the_next_valence_band_of_its_spin_eV": 0.68, "distance_to_the_valence_top_of_the_other_spin_eV": 0.81}, "ground_state": {"method": "r²SCAN", "program": "dft", "energy_above_hull_meV_per_atom": 0, "magnetic_order": "ferromagnetic", "kind_of_order_is_decided_in_this_method": false}, "notes_on_the_results": {"notes": ["Electrons, whose edge lies at the zone-boundary point k = (0.5, 0.5, 0): 93 mₑ in the ab plane and 110 along c, with a harmonic mean of 98. Their density-of-states mass, that of one band with both spins which would hold as many carriers as all their valleys do, is 16.4 mₑ. At the edge's own wavevector, the next band of its spin lies 0.03 eV higher. Among the states within 0.1 eV of the edge, that vertical distance falls to about 0.01 eV. The other spin's edge lies about 0.60 eV higher.", "The gap of these bands, 1.00 eV, is well under HSE06's, 2.75, so their edges may be other states than the real ones, or have other shapes.", "The remaining notes are on the crystal's structure and ground state.", "The ground state's moments on plutonium are the spins alone, without the orbital moments that spin–orbit coupling brings. The real moments on plutonium, and their order, may be quite different, or they may vanish.", "The magnetic order is undecided, since the lowest states are too close to rank with confidence.", "A distortion to a lower symmetry strains the crystal by up to 0.2% and shifts atoms by up to 0.02 Å, which is averaged out in the structure that is given."], "on_the_method": {"known_error": "We have no test on magnets or on bands as narrow as its electrons' and holes', whose masses depend strongly on the functional, and whose real carriers often hop as small polarons."}}, "run_times": {"this_property": ["r²SCAN single point with band energies, 4 runs (19 atoms, 144 k-points, spin-polarised): from 2.2 min (bands at 60 k-points) to 4.3 min (bands at 320 k-points) on 16 vCPUs (Intel Xeon), summing to 11 min.", "BoltzTraP2, band interpolation and Boltzmann transport (19 atoms, 4 bands, 119 irreducible k-points): 2 s on 4 vCPUs (AMD EPYC).", "Together these used 3.1 vCPU-hours."]}}